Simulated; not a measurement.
{"formula": "Sr4LaMg5", "space_group": "P4/mmm", "property": "magnetic moments under pressure", "method": {"name": "r²SCAN, from cells of slightly less and more volume with the shape and atoms relaxed, at 0 K", "program": "dft", "known_error": "In our tests of r²SCAN on three strongly magnetic metals, the net moment's fall with pressure was within 12% of the measured one in two of them, but three times too small in YFe₂, and in 29 crystals whose d ln m/d ln V was 1 or more, another meta-GGA found no magnetic order in half, and typically differed by a factor of two in the rest."}, "caution": "The crystal's structure or ground state is in some doubt; see the notes after the results.", "values": {"log_moment_slope_with_log_volume": 2.04, "hydrostatic_bulk_modulus_GPa": 22.3}, "structure": {"cell": {"a": 4.12, "c": 21.119}, "sites": [["Sr", "2g", 0, 0, 0.1934], ["Sr", "2g", 0, 0, 0.3974], ["La", "1a", 0, 0, 0], ["Mg", "1d", 0.5, 0.5, 0.5], ["Mg", "2h", 0.5, 0.5, 0.0893], ["Mg", "2h", 0.5, 0.5, 0.2964]], "relaxed_in": "r²SCAN", "starting_structure": "a calculated one from the Alexandria database"}, "ground_state": {"method": "r²SCAN", "program": "dft", "energy_above_hull_meV_per_atom": 38, "magnetic_order": "ferromagnetic", "kind_of_order_is_decided_in_this_method": false}, "notes_on_the_results": {"notes": ["With 2% less and more volume (steps of 0.02 in ln V), and the shape and atoms relaxed, in the same magnetic order, the pressure changes by +0.46 and −0.43 GPa, which is a bulk modulus of 22.3 GPa. Each 1% of volume changes a by 0.33% and c by 0.35%.", "The integral of the spin density's size, which is 0.06 μB per atom, changes by −3.80% when squeezed and by +4.37% when stretched, so d ln m/d ln V is 2.04. The net moment changes by −0.016 and +0.017 μB per formula unit.", "The remaining notes are on the crystal's structure and ground state.", "The magnetic order is undecided, since the lowest states are too close to rank with confidence. DFT often gives a metal weak moments that the real one lacks, so this one's may not be real."]}, "run_times": {"this_property": ["r²SCAN relaxation in a fixed cell, 5 runs (10 atoms, 288 k-points, spin-polarised): from 19 s (2 steps) to 46 s (3 steps) on 16 vCPUs, summing to 2.9 min."]}}